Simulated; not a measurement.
{"formula": "ZnSiO3", "space_group": "C2/c", "property": "surface energy and band edges", "of": {"face": "(0 1 0)", "termination": "Zn (out of ZnO2), with 2 O (out of ZnO2) at 0.25 Å and Zn at 1.45 Å beneath it as cut"}, "method": {"name": "r²SCAN on a slab, with HSE06 for the band edges that are marked so", "program": "dft", "known_error": "In our tests on ten faces, ionisation energies were on average 0.4 eV off in HSE06 and 0.8 in r²SCAN, and up to 1.1 and 1.7 too low (MgO), and seven faces' affinities 0.3 and 0.4 eV off on average, and up to 0.9 and 1.2; the surface energy is untested."}, "notes": ["The cut isn't flat, but goes round some atoms.", "The cut breaks 16.6 Zn–O (2.03 to 2.09 Å) bonds per nm², for the two new faces together.", "The slab is bare and stoichiometric. A learned potential (PET-OMat) chose its cut and starting positions, from which r²SCAN relaxed it, with its middle held. A reconstruction may have been missed.", "The remaining notes are on the crystal's structure and ground state.", "The measured crystal that matches it was made under high pressure, and may be only metastable at normal pressure.", "The gap in r²SCAN is typically 20 to 30% too narrow, by our tests."], "values": {"surface_energy_J_per_m2": 0.83, "ionisation_energy_eV": 7.49, "electron_affinity_eV": 3.28, "ionisation_energy_hse06_eV": 8.38, "electron_affinity_hse06_eV": 2.83, "gap_at_face_eV": 4.21, "tensile_surface_stress_averaged_over_directions_N_per_m": 1.5, "outer_atoms_move_out_from_slab_middle_A": {"Zn": -0.36}}, "structure": {"cell": {"a": 9.8, "b": 9.205, "c": 5.294, "beta": 111.73}, "sites": [["Zn", "4e", 0, 0.109, 0.25], ["Zn", "4e", 0, 0.7661, 0.25], ["Si", "8f", 0.1976, 0.4154, 0.2334], ["O", "8f", 0.1207, 0.2606, 0.1253], ["O", "8f", 0.1231, 0.0865, 0.644], ["O", "8f", 0.1448, 0.4735, 0.4737]], "relaxed_in": "r²SCAN", "starting_structure": "a measured one from the Crystallography Open Database", "slab": {"atoms": 100, "thickness_A": 23.0, "surface_cell": {"a": 5.29, "b": 9.26, "gamma": 100.4}}}, "ground_state": {"method": "r²SCAN", "program": "dft", "energy_above_hull_meV_per_atom": 28, "magnetic_order": "none"}, "run_times": {"this_property": ["The learned potential PET-OMat, first guess at the structure, which DFT may not use (20 atoms): 17 s on 4 vCPUs (Intel Xeon).", "The learned potential PET-OMat, screening and relaxations of candidate slabs, 3 runs (at most 128 atoms): from 2.4 min (1 face) to 7.5 min (13 faces) on 16 vCPUs, summing to 13 min.", "r²SCAN relaxation in a fixed cell, 6 runs (cell with vacuum): from 45 s (40 atoms, 12 k-points, 7 steps) to 10 min (100 atoms, 8 k-points, 9 steps) on 16 vCPUs, summing to 24 min.", "r²SCAN single point, 9 runs (cell with vacuum): from 11 s (40 atoms, 12 k-points) to 3.0 min (100 atoms, 12 k-points) on 16 vCPUs, summing to 11 min.", "r²SCAN single point, 4 runs: from 10 s (20 atoms, 72 k-points) to 25 s (20 atoms, 48 k-points) on 4 vCPUs, summing to 70 s.", "r²SCAN single point with band energies, 3 runs (12 k-points, cell with vacuum): from 34 s (60 atoms, bands at 29 k-points) to 6.2 min (100 atoms, bands at 18 k-points) on 16 vCPUs (AMD EPYC), summing to 8.5 min.", "r²SCAN single point with band energies, 2 runs (20 atoms, bands at 1 k-point): 6 s (24 k-points) and 7 s (36 k-points) on 4 vCPUs (AMD EPYC).", "HSE06 single point with band energies (20 atoms, 24 k-points, bands at 1 k-point): 49 s on 16 vCPUs (AMD EPYC).", "HSE06 single point, 3 runs (6 k-points, cell with vacuum): from 4.0 min (40 atoms) to 12 min (60 atoms) on 16 vCPUs, summing to 28 min.", "Together these used 23 vCPU-hours.", "These runs were for 3 cuts of its faces together."]}}